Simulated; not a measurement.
{"material": "amorphous Al₀.₅Ga₀.₅O₀.₉₁N₀.₃₉ on monolayer WS₂", "family": "amorphous insulators on monolayer channels", "design": {"channel": "WS2", "host": "Al", "guest": "Ga", "share": 0.5, "nitrogen": 0.3}, "what": "one cell of amorphous Al₀.₅Ga₀.₅O₀.₉₁N₀.₃₉", "formula": "Al28Ga28N22O51", "method": "Quenched from the melt with the learned potential PET-MAD, which also gave the vibrations, and relaxed with its cell in r²SCAN (our DFT code). The gap with vibrations is from one snapshot, so its difference from the gap at rest is noisy. A gap is at Γ. It passes over one filled level for every 20 anions, and up to as many empty ones that are spread over fewer than ten atoms. The optical permittivity is from r²SCAN in VASP.", "check_against_measurements": {"summary": "This method failed its check, against 20 barriers for holes by photoemission on MoS₂ and WS₂ of one or more layers. A change of insulator was 1.31 eV off (root mean square), where 0.5 was allowed and predicting no change gives 1.28. The values were 1.0 eV off, and the worst, one each of TiO₂ and ZnO, 2.5 eV. Three changes of channel on silica were 0.95 eV off, against 0.57. Six conduction edges by internal photoemission were from 0.4 eV too low to 1.4 eV too high. These figures are from before hydrogen was tethered to the anions in the melt. The channel's gap, which the barrier for electrons subtracts, is unchecked, as are the density, the permittivity and the bonds.", "properties": {}}, "caveats": ["By our own rule, a cell is partly crystallised if its cations' strongest Bragg peak is over half a perfect crystal's. Glassy ones have 0.15 to 0.4 of it, and some lie between.", "The hybrid's gaps of these glasses can miss those of real films by about 2 eV either way. Silica's is 9.9 eV against a measured 8.9 (Afanas'ev and Stesmans, 2000)."], "quench_ps": 14.1, "partly_crystallised": false, "density_g_cm3": 4.057, "optical_permittivity_zz": 3.633, "gap_ev": {"r2scan": 2.689, "hse06": 3.575, "dielectric_dependent_pbe0": 4.522, "dielectric_dependent_pbe0_with_vibrations": 4.424}, "cations": {"Al": {"anions_around": 4.321, "median_bond_angstrom": 1.827}, "Ga": {"anions_around": 4.0, "median_bond_angstrom": 1.909}}, "largest_force_left_ev_angstrom": 0.028, "structure_from_learned_potential": {"lattice_angstrom": [[11.623, 0.0, 0.0], [0.0, 11.623, 0.0], [0.0, 0.0, 11.623]], "sites_fractional": [["N", 0.5376, 0.208, 0.224], ["Al", 0.1193, 0.1653, 0.2508], ["Ga", 0.7944, 0.8271, 0.291], ["O", 0.2435, 0.1533, 0.6457], ["O", 0.7616, 0.5237, 0.9462], ["Al", 0.8632, 0.5819, 0.3977], ["Ga", 0.5146, 0.14, 0.793], ["Al", 0.369, 0.2034, 0.57], ["N", 0.0494, 0.2757, 0.4707], ["O", 0.4059, 0.1285, 0.4436], ["O", 0.2977, 0.3318, 0.5258], ["Al", 0.0553, 0.3881, 0.3598], ["O", 0.9901, 0.9356, 0.0334], ["O", 0.3437, 0.7739, 0.8523], ["O", 0.3916, 0.3085, 0.0414], ["N", 0.9927, 0.5986, 0.0481], ["N", 0.6349, 0.7859, 0.303], ["Ga", 0.7349, 0.4416, 0.5652], ["Ga", 0.1363, 0.5352, 0.0231], ["N", 0.8511, 0.8863, 0.6798], ["Al", 0.2142, 0.835, 0.5384], ["N", 0.7693, 0.0042, 0.9099], ["N", 0.8387, 0.8898, 0.4325], ["O", 0.1725, 0.4279, 0.1273], ["O", 0.5667, 0.9298, 0.5454], ["Al", 0.9263, 0.564, 0.6856], ["Ga", 0.4997, 0.4073, 0.9436], ["O", 0.818, 0.7451, 0.9961], ["O", 0.3773, 0.0836, 0.1155], ["Ga", 0.1498, 0.2839, 0.5901], ["O", 0.2319, 0.6736, 0.0235], ["O", 0.7679, 0.2879, 0.5526], ["O", 0.1673, 0.4842, 0.4036], ["Al", 0.5214, 0.0316, 0.4416], ["O", 0.5808, 0.4447, 0.5806], ["N", 0.2281, 0.0347, 0.8994], ["Ga", 0.7777, 0.984, 0.556], ["N", 0.0152, 0.0452, 0.7802], ["O", 0.6118, 0.4016, 0.8179], ["Al", 0.5502, 0.6685, 0.2243], ["Al", 0.8914, 0.6118, 0.9289], ["O", 0.8098, 0.228, 0.3263], ["Ga", 0.3174, 0.9287, 0.8094], ["Al", 0.4666, 0.8825, 0.6531], ["O", 0.7939, 0.4043, 0.1573], ["O", 0.1195, 0.1175, 0.1051], ["N", 0.6075, 0.8779, 0.0547], ["Al", 0.4005, 0.1224, 0.2721], ["Ga", 0.7476, 0.7655, 0.738], ["Al", 0.7699, 0.4127, 0.837], ["O", 0.3747, 0.4004, 0.2769], ["Al", 0.3857, 0.6362, 0.5722], ["Ga", 0.289, 0.3363, 0.1579], ["Al", 0.2059, 0.7052, 0.8741], ["O", 0.4762, 0.73, 0.6665], ["Al", 0.8941, 0.787, 0.5439], ["O", 0.8047, 0.4725, 0.6957], ["O", 0.5929, 0.3509, 0.3748], ["Ga", 0.8959, 0.2334, 0.4684], ["O", 0.8289, 0.9342, 0.1778], ["O", 0.0624, 0.492, 0.6466], ["N", 0.109, 0.8151, 0.8193], ["N", 0.121, 0.7432, 0.2552], ["Ga", 0.3273, 0.4917, 0.8181], ["O", 0.8738, 0.6739, 0.7813], ["Al", 0.0827, 0.4404, 0.7878], ["O", 0.4052, 0.7385, 0.2222], ["Al", 0.1496, 0.8963, 0.2778], ["Al", 0.5239, 0.3816, 0.2332], ["N", 0.4691, 0.9715, 0.306], ["Ga", 0.5701, 0.9094, 0.2004], ["Al", 0.7054, 0.4943, 0.0842], ["O", 0.6327, 0.6343, 0.1002], ["O", 0.8093, 0.2722, 0.8708], ["Ga", 0.9847, 0.981, 0.44], ["O", 0.0255, 0.285, 0.2438], ["N", 0.1834, 0.5385, 0.8597], ["O", 0.9302, 0.4619, 0.3486], ["O", 0.4532, 0.7538, 0.4593], ["N", 0.5839, 0.1433, 0.9416], ["O", 0.8612, 0.1671, 0.103], ["N", 0.058, 0.8742, 0.5422], ["O", 0.1222, 0.2973, 0.7554], ["O", 0.8698, 0.6848, 0.2815], ["O", 0.7206, 0.0845, 0.6739], ["Ga", 0.08, 0.9487, 0.9059], ["Al", 0.8761, 0.2917, 0.2002], ["N", 0.9417, 0.6358, 0.5308], ["Ga", 0.4852, 0.6938, 0.824], ["Ga", 0.9596, 0.042, 0.1516], ["Ga", 0.7557, 0.1635, 0.966], ["O", 0.6428, 0.1223, 0.4518], ["O", 0.7218, 0.7356, 0.5755], ["O", 0.4468, 0.5625, 0.91], ["Ga", 0.9995, 0.6737, 0.1834], ["Ga", 0.8508, 0.0336, 0.7722], ["O", 0.9015, 0.0871, 0.527], ["O", 0.4198, 0.5338, 0.4589], ["O", 0.2351, 0.9121, 0.1476], ["O", 0.3998, 0.5186, 0.6811], ["O", 0.7219, 0.5397, 0.4414], ["Ga", 0.6005, 0.9543, 0.9101], ["O", 0.5563, 0.533, 0.2806], ["Ga", 0.0281, 0.8921, 0.7003], ["Ga", 0.8322, 0.9, 0.0186], ["Al", 0.5034, 0.3938, 0.7026], ["Al", 0.2442, 0.0408, 0.0616], ["O", 0.2562, 0.8839, 0.3924], ["N", 0.4811, 0.9769, 0.7881], ["Ga", 0.1089, 0.5957, 0.5241], ["N", 0.052, 0.0239, 0.2978], ["Al", 0.3922, 0.8337, 0.3458], ["O", 0.5768, 0.4116, 0.0841], ["Al", 0.3131, 0.4381, 0.4133], ["Al", 0.5676, 0.4906, 0.4297], ["Ga", 0.1527, 0.1387, 0.783], ["Al", 0.657, 0.2223, 0.3324], ["N", 0.6275, 0.7689, 0.8481], ["N", 0.2351, 0.6823, 0.5622], ["O", 0.264, 0.2063, 0.2654], ["O", 0.9513, 0.4854, 0.8412], ["O", 0.4008, 0.3498, 0.8206], ["Al", 0.6662, 0.7403, 0.999], ["N", 0.5094, 0.2259, 0.6538], ["Ga", 0.6127, 0.7796, 0.4702], ["O", 0.3154, 0.9099, 0.6375], ["Ga", 0.252, 0.7451, 0.1562], ["Al", 0.6548, 0.1942, 0.5914], ["Ga", 0.4943, 0.1832, 0.0678]]}, "structure_after_r2scan": {"lattice_angstrom": [[11.485, 0.104, -0.002], [0.104, 11.797, 0.218], [-0.002, 0.218, 11.581]], "sites_fractional": [["N", 0.5366, 0.2094, 0.2253], ["Al", 0.1171, 0.1648, 0.2463], ["Ga", 0.7951, 0.8271, 0.2938], ["O", 0.244, 0.1552, 0.6483], ["O", 0.7595, 0.5267, 0.944], ["Al", 0.8621, 0.5851, 0.3983], ["Ga", 0.5043, 0.1392, 0.7922], ["Al", 0.3685, 0.2039, 0.5684], ["N", 0.0494, 0.2756, 0.4734], ["O", 0.4048, 0.1253, 0.4462], ["O", 0.2969, 0.333, 0.5244], ["Al", 0.0519, 0.388, 0.3596], ["O", 0.9901, 0.9355, 0.0352], ["O", 0.3486, 0.7704, 0.8554], ["O", 0.3912, 0.3123, 0.0429], ["N", 0.995, 0.6025, 0.0473], ["N", 0.6361, 0.7825, 0.3046], ["Ga", 0.7384, 0.4401, 0.5622], ["Ga", 0.1386, 0.5352, 0.0263], ["N", 0.8513, 0.887, 0.6817], ["Al", 0.2147, 0.8329, 0.538], ["N", 0.7677, 0.0061, 0.9107], ["N", 0.8354, 0.8925, 0.4327], ["O", 0.1686, 0.4255, 0.1326], ["O", 0.57, 0.9239, 0.5479], ["Al", 0.9261, 0.5649, 0.681], ["Ga", 0.5031, 0.4062, 0.9421], ["O", 0.8207, 0.748, 0.9921], ["O", 0.3779, 0.0856, 0.117], ["Ga", 0.1491, 0.288, 0.5929], ["O", 0.2359, 0.6697, 0.0276], ["O", 0.769, 0.2874, 0.5529], ["O", 0.1627, 0.4854, 0.402], ["Al", 0.5224, 0.0289, 0.4449], ["O", 0.5821, 0.4392, 0.5776], ["N", 0.2283, 0.0354, 0.8996], ["Ga", 0.7731, 0.9851, 0.5548], ["N", 0.014, 0.0453, 0.7777], ["O", 0.6152, 0.4022, 0.8174], ["Al", 0.5532, 0.6695, 0.2251], ["Al", 0.8918, 0.6098, 0.9287], ["O", 0.8094, 0.2246, 0.3255], ["Ga", 0.3064, 0.9215, 0.8073], ["Al", 0.4688, 0.8794, 0.6599], ["O", 0.7978, 0.4051, 0.1556], ["O", 0.1185, 0.1205, 0.1016], ["N", 0.6062, 0.8771, 0.0543], ["Al", 0.4011, 0.1214, 0.2731], ["Ga", 0.7507, 0.7655, 0.7411], ["Al", 0.7767, 0.4156, 0.8383], ["O", 0.3727, 0.3986, 0.2785], ["Al", 0.3878, 0.6359, 0.5695], ["Ga", 0.2888, 0.3345, 0.161], ["Al", 0.2101, 0.7041, 0.8772], ["O", 0.4766, 0.7271, 0.6664], ["Al", 0.8934, 0.7881, 0.5461], ["O", 0.8055, 0.4751, 0.6924], ["O", 0.5956, 0.3508, 0.3731], ["Ga", 0.8967, 0.2318, 0.4683], ["O", 0.826, 0.934, 0.1776], ["O", 0.064, 0.4928, 0.6493], ["N", 0.1246, 0.8265, 0.8186], ["N", 0.1202, 0.7465, 0.2515], ["Ga", 0.3272, 0.4917, 0.8157], ["O", 0.882, 0.6717, 0.7792], ["Al", 0.0824, 0.4393, 0.7926], ["O", 0.4085, 0.7445, 0.2216], ["Al", 0.1493, 0.8957, 0.2747], ["Al", 0.5229, 0.3831, 0.2323], ["N", 0.4727, 0.9715, 0.3089], ["Ga", 0.5706, 0.9077, 0.2007], ["Al", 0.705, 0.4964, 0.0838], ["O", 0.6366, 0.6363, 0.1013], ["O", 0.8115, 0.274, 0.8729], ["Ga", 0.9814, 0.9804, 0.4375], ["O", 0.0222, 0.2846, 0.2458], ["N", 0.1822, 0.5398, 0.8615], ["O", 0.9237, 0.4608, 0.3604], ["O", 0.4559, 0.7484, 0.4586], ["N", 0.5792, 0.1427, 0.9402], ["O", 0.8579, 0.1654, 0.102], ["N", 0.0572, 0.8733, 0.5422], ["O", 0.1228, 0.2981, 0.7595], ["O", 0.8714, 0.6869, 0.2798], ["O", 0.7191, 0.0839, 0.6739], ["Ga", 0.0804, 0.9515, 0.9079], ["Al", 0.8736, 0.2861, 0.196], ["N", 0.9423, 0.6392, 0.5281], ["Ga", 0.489, 0.6887, 0.8244], ["Ga", 0.9574, 0.0407, 0.1497], ["Ga", 0.7539, 0.1622, 0.9618], ["O", 0.6426, 0.1206, 0.4557], ["O", 0.7276, 0.7363, 0.5794], ["O", 0.4455, 0.5581, 0.9083], ["Ga", 0.0004, 0.6787, 0.179], ["Ga", 0.8482, 0.0313, 0.7707], ["O", 0.8996, 0.0846, 0.5243], ["O", 0.4173, 0.5339, 0.4565], ["O", 0.2356, 0.913, 0.1435], ["O", 0.4011, 0.5173, 0.6782], ["O", 0.7171, 0.5468, 0.4415], ["Ga", 0.596, 0.9637, 0.9143], ["O", 0.5521, 0.532, 0.2767], ["Ga", 0.0301, 0.8972, 0.6989], ["Ga", 0.8309, 0.8992, 0.0199], ["Al", 0.5047, 0.3921, 0.7023], ["Al", 0.2455, 0.044, 0.0599], ["O", 0.2562, 0.8822, 0.3901], ["N", 0.4767, 0.9772, 0.7893], ["Ga", 0.1098, 0.5969, 0.521], ["N", 0.0507, 0.0233, 0.2945], ["Al", 0.3947, 0.8338, 0.346], ["O", 0.5775, 0.4141, 0.0846], ["Al", 0.3111, 0.4412, 0.4121], ["Al", 0.566, 0.4886, 0.4269], ["Ga", 0.151, 0.1396, 0.7843], ["Al", 0.6557, 0.2214, 0.3334], ["N", 0.6281, 0.7646, 0.8465], ["N", 0.2349, 0.6815, 0.5605], ["O", 0.2625, 0.2034, 0.2657], ["O", 0.9475, 0.4776, 0.8472], ["O", 0.4018, 0.3497, 0.8214], ["Al", 0.6673, 0.743, 0.9979], ["N", 0.5075, 0.2282, 0.653], ["Ga", 0.615, 0.775, 0.4727], ["O", 0.3157, 0.9055, 0.6353], ["Ga", 0.2538, 0.7484, 0.154], ["Al", 0.654, 0.1962, 0.5918], ["Ga", 0.4938, 0.1857, 0.0687]]}, "run_times": ["r²SCAN and HSE06 on the channel in our DFT code, 2 runs (3 to 12 atoms): 22 to 28 s each on 16 vCPUs (AMD EPYC, Intel Xeon).", "melt, quench and vibrations of the glass with PET-MAD, 6 runs (129 atoms): 1,003 to 2,839 s each on 4 vCPUs (AMD EPYC, Intel Xeon).", "r²SCAN relaxation of the glass in our DFT code, 6 runs (129 atoms): 113 to 293 s each on 16 vCPUs (AMD EPYC, Intel Xeon).", "levels of the glass in our DFT code, once with HSE06 and twice with dielectric-dependent PBE0, 6 runs (129 atoms): 234 to 451 s each on 16 vCPUs (AMD EPYC).", "melt and quench of the film with PET-MAD, 16 runs (154 atoms): 1,710 to 3,673 s each on 4 vCPUs (AMD EPYC, Intel Xeon).", "relaxation of the sheet on the film with PET-MAD and D3, 16 runs (190 atoms): 431 to 1,202 s each on 4 vCPUs (AMD EPYC, Intel Xeon).", "r²SCAN+rVV10 relaxation of the stack in our DFT code, 16 runs (190 atoms): 59 to 179 s each on 16 vCPUs (AMD EPYC, Intel Xeon)."]}